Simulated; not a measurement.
{"formula": "Fr2PaBr6", "space_group": "Fm-3m", "property": "relaxed structure and formation energy", "method": {"name": "r²SCAN+rVV10", "program": "dft", "known_error": "On compounds of Pa to Cm in our tests, with or without rVV10, it missed over 50 measured formation enthalpies by 0.07 to 0.08 eV per atom and 147 volumes by 2.2% on average."}, "notes": ["A learned potential took the relaxation's first steps, and DFT finished it. No distortion of lower symmetry was looked for, except any that an order of spins or orbitals brings, so the crystal may be unstable against one.", "The values with spin–orbit coupling rest on a further run, with no atom moved and the spins started along c. All the others leave it out. With Pa to Cm we haven't tested the coupling's effect on the formation energy against measurement, and it can differ much between functionals and between programs.", "The hull is built from a list of measured and predicted phases of these elements, in the same method. Most of those were relaxed by a learned potential and then loosely by DFT, which in a few left the potential's cell as it was.", "Our list of phases has no other structure of this formula, so none was compared.", "Nearly all the compounds of Fr from which the hull is built are copies of like elements' compounds, so a missing competing phase is likelier than usual.", "Few compounds of Pa have been made, so a missing competing phase is likelier than usual.", "A partly filled 5f shell has several states in r²SCAN, and a calculation can end in one that is up to 0.1 eV per atom above the lowest, with another gap and another ranking of the magnetic orders.", "The moments on protactinium are the spins alone, without the orbital moment, which opposes the spin and is usually as large or larger. The real moments on protactinium, and their order, may be quite different, or they may vanish.", "Francium and protactinium have no stable isotopes, so this crystal is radioactive.", "With spin–orbit coupling a gap in r²SCAN+rVV10 is usually too narrow, so it needn't be nearer the real one than the gap without.", "r²SCAN+rVV10 can choose the wrong magnetic order, or give one to a crystal that really has none."], "caution": "Some of these results are doubtful; see the notes after them.", "structure": {"cell": {"a": 11.131}, "sites": [["Fr", "8c", 0.25, 0.25, 0.25], ["Pa", "4a", 0, 0, 0], ["Br", "24e", 0.2513, 0, 0]], "relaxed_in": "r²SCAN+rVV10", "before_relaxation": {"source": "a guess, made by putting other elements into another crystal's structure, with its cell estimated from like compounds, by learned potentials and a fit to DFT's volumes", "space_group": "Fm-3m", "cell": {"a": 11.386}, "sites": [["Fr", "8c", 0.25, 0.25, 0.25], ["Pa", "4a", 0, 0, 0], ["Br", "24e", 0.2489, 0, 0]]}}, "values": {"formation_energy_eV_per_atom": -1.942, "energy_above_hull_meV_per_atom": 0, "band_gap_eV": 1.22, "gap_is_direct": true, "least_direct_gap_eV": 1.22, "density_g_per_cm3": 5.57, "volume_Å3_per_atom": 38.3, "magnetic_order": "ferromagnetic", "kind_of_order_is_decided_in_this_method": false, "net_moment_μB_per_formula_unit": 1.0, "formation_energy_with_spin_orbit_eV_per_atom": -1.939, "band_gap_with_spin_orbit_eV": 1.04, "dimensions_of_bonding": 3, "is_polar": false, "nearest_neighbours_Å": {"Pa–Br": 2.8, "Fr–Br": 3.94}, "neighbours": {"Fr": "12 Br at 3.94 Å [FrBr₁₂ cuboctahedron]", "Pa": "6 Br at 2.80 Å [PaBr₆ octahedron]", "Br": "1 Pa at 2.80 Å and 4 Fr at 3.94 Å"}, "lowest_mixture_of_other_formulas": [{"formula": "PaBr4", "space_group": "I4_1/a", "share_of_atoms": 0.556, "formation_energy_eV_per_atom": -1.688, "structure_is_by_analogy": true}, {"formula": "FrBr", "space_group": "Pm-3m", "share_of_atoms": 0.444, "formation_energy_eV_per_atom": -1.992, "structure_is_by_analogy": true}], "energy_above_that_mixture_meV_per_atom": -119}, "notes_on_the_results": {"notes": ["Another state ties with parallel spins, which are shown by convention.", "The formation energy is relative to bcc Fr (a calculated form, as the solid has never been made), tetragonal Pa and solid Br₂.", "The PaBr₄ in the mixture lies 4 meV per atom below a measured form, which is in space group I4_1/amd (COD 1527192).", "The relaxed crystal is itself among the listed phases, one built by analogy with a form of Cs₂NpBr₆.", "The magnetic order is undecided, since the lowest states are too close to rank with confidence. The spins lie 7.9 Å or more apart and hardly couple, so they would be paramagnetic at all but the lowest temperatures.", "The gap depends on the order: in r²SCAN+rVV10 and on the same k-points, another state, with opposed spins and no net moment, has a gap that is 0.05 eV wider.", "The band gap is direct, at L. Both edges of the gap belong to the majority spin. The valence bands are as high at W, to within 0.01 eV. r²SCAN puts the filled 5f levels of protactinium too high and the empty ones too low, so the real gap may be much wider than r²SCAN's, as it was by 1.5 to 2 eV in our tests of three dioxides."]}, "run_times": {"relaxation_and_ground_state": ["The learned potential PET-MAD, first guess at the structure, which DFT may not use (9 atoms): 7 s on 4 vCPUs (AMD EPYC).", "r²SCAN+rVV10 single point, 6 runs: from 14 s (9 atoms, 16 k-points, light settings) to 64 s (18 atoms, 16 k-points, spin-polarised, light settings) on 4 vCPUs (Intel Xeon), summing to 3.7 min.", "r²SCAN+rVV10 relaxation (9 atoms, 3×3×3 k-mesh, spin-polarised, 5 steps): 2.1 min on 4 vCPUs (Intel Xeon).", "r²SCAN+rVV10 relaxation, 3 runs (spin-polarised, 2 steps): from 18 s (9 atoms, 5×5×5 k-mesh) to 40 s (18 atoms, 64 k-points) on 16 vCPUs (Intel Xeon), summing to 76 s.", "r²SCAN+rVV10 single point with band energies, 2 runs (9 atoms, 128 k-points, spin-polarised): 17 s (bands at 13 k-points) and 18 s (bands at 20 k-points) on 16 vCPUs (Intel Xeon).", "r²SCAN+rVV10 single point with band energies (9 atoms, 16 k-points, bands at 13 k-points, spin-polarised): 37 s on 4 vCPUs (Intel Xeon).", "r²SCAN+rVV10+SOC single point with band energies, 2 runs (9 atoms, 16 k-points): 71 s (bands at 13 k-points) and 2.8 min (with a search for the band edges over many further k-points) on 16 vCPUs (Intel Xeon).", "Together these used 2.0 vCPU-hours."]}}